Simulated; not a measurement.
{"formula": "LaRhBi2", "space_group": "P4/nmm", "property": "electric field gradients and quadrupole couplings", "method": {"name": "r²SCAN+rVV10", "program": "dft", "known_error": "In our tests on 74 crystals, none a known magnet or with a U, 83 quadrupole couplings lay typically 10% from the measured ones, but small ones can be far off, and in four salts with nearly degenerate d orbitals Fe's Mössbauer splittings were mostly 1.6 to 3 times too large."}, "notes": ["The gradients are for atoms at rest. Vzz is the tensor's principal value of largest size. A coupling is the size of eQVzz/h, for the isotope's tabulated quadrupole moment Q (Stone, IAEA, INDC(NDS)-0833, 2021, and for Bi arXiv:2503.19488). A site's number counts its element's sites in the structure's order. The gradients are calculated with harder PAW data than usual, which can change the gradients at elements other than Bi by about a tenth.", "Spin–orbit coupling is left out, which can move the gradients at and beside Bi. In our tests it moved some heavy elements' by next to nothing, and Bi's in Bi₂Se₃ by over half.", "The gradients are those of the magnetic state, whose order, uneven filling of the orbitals or slight distortion can give a site a gradient or an asymmetry that the structure's symmetry forbids. Where it makes a site's atoms differ, the largest is given. An NQR line leaves out the hyperfine field of that order, which would split it.", "The remaining notes are on the crystal's structure and ground state.", "The magnetic orders were compared without spin–orbit coupling, which is strong on Rh, and can change which is lowest."], "caution": "Some of these results are doubtful; see the notes after them.", "structure": {"origin_choice": 2, "cell": {"a": 4.6, "c": 10.019}, "sites": [["La", "2c", 0.25, 0.25, 0.2356], ["Rh", "2a", 0.75, 0.25, 0], ["Bi", "2b", 0.75, 0.25, 0.5], ["Bi", "2c", 0.25, 0.25, 0.8499]], "relaxed_in": "r²SCAN+rVV10", "starting_structure": "a calculated one from the Alexandria database"}, "values": {"sites": {"La": {"Vzz_1e21_V_per_m2": -3.96, "asymmetry": 0.0, "isotope": "139La", "quadrupole_coupling_size_MHz": 19.7, "highest_NQR_line_MHz": 4.23}, "Rh": {"Vzz_1e21_V_per_m2": -2.42, "asymmetry": 0.0}, "Bi1": {"Vzz_1e21_V_per_m2": -77.6, "asymmetry": 0.0, "Vzz_axis": "along c", "isotope": "209Bi", "quadrupole_coupling_size_MHz": 792, "highest_NQR_line_MHz": 132}, "Bi2": {"Vzz_1e21_V_per_m2": 15.1, "asymmetry": 0.0, "Vzz_axis": "along c", "isotope": "209Bi", "quadrupole_coupling_size_MHz": 154, "highest_NQR_line_MHz": 25.7}}}, "ground_state": {"method": "r²SCAN+rVV10", "program": "dft", "energy_above_hull_meV_per_atom": 21, "magnetic_order": "ferromagnetic", "kind_of_order_is_decided_in_this_method": false}, "notes_on_the_results": {"notes": ["By Löwdin's projections, Bi1's p orbital along the axis of Vzz holds 1.35 electrons, and the two across it 1.00 each on average; Bi2's p orbital along the axis of Vzz holds 1.10 electrons, and the two across it 1.14 each on average. These counts move charge from anions to cations, so they compare only between sites with like neighbours, and to about 0.03 electron. In our tests such counts followed large changes of a gradient, but not always those of about 10%.", "At La and Rh, a coarser mesh of k-points may change the gradient by up to a quarter, or by 0.04 × 10²¹ V/m² where it is small.", "The remaining notes are on the crystal's structure and ground state.", "The magnetic order is undecided, since the lowest states are too close to rank with confidence. DFT often gives a metal weak moments that the real one lacks, so this one's may not be real."]}, "run_times": {"this_property": ["r²SCAN+rVV10 single point with electric field gradients, 2 runs (8 atoms, spin-polarised, 800 eV cutoff): 1.7 min (968 k-points) and 3.2 min (1,960 k-points) on 16 vCPUs (AMD EPYC).", "r²SCAN+rVV10 single point (8 atoms, 512 k-points, spin-polarised): 41 s on 16 vCPUs (AMD EPYC).", "Together these used 89 vCPU-minutes."]}}